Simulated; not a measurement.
{"formula": "Cs2MnPo2", "space_group": "Ibam", "property": "orbital make-up of the electronic states", "method": {"name": "r²SCAN+rVV10, with Löwdin's projections of the states", "program": "our DFT code", "known_error": "In our tests on 61 crystals, our DFT code and VASP agreed within 0.05 eV on a centre and 1 point on a share nine times in ten, but another choice of orbitals often changes a share by 10 to 60% of itself, and typically moves a centre by 0.1 eV, or by 0.3 for an early metal's d and 0.7 for a metal's p."}, "notes": ["Our DFT code projects the states on free atoms' orbitals, made orthogonal by Löwdin's method, and our own script averages over energy, so counts and shares are approximate.", "A shell's centre is the mean energy of the middle 80% of its filled states, over all its element's atoms, and its marks are the means around their 10% and 90% points. Its count includes its share of the bonds, so a formally empty shell has one too.", "Energies are from the valence-band top, and states are counted down to −12 eV, or −17 for Cs 5p and Po 6p. A shell may have gaps between its marks, so its centre is a mean and needn't be a level. Weight in a distant band can pull a mark far out, and the centre too.", "The shares of the highest filled and the lowest empty state are means over any states that are degenerate with them. Those within 0.3 eV can differ, since a flatter band nearby can outweigh that state.", "The empty d shell of Cs isn't projected on, so the other atoms' shares take in part of that weight.", "These states are calculated without spin–orbit coupling, which would split Cs 5p and Po 6p.", "The remaining notes are on the crystal's structure and ground state.", "Nearly all the compounds of Po from which the hull is built are copies of like elements' compounds, so a missing competing phase is likelier than usual.", "Without spin–orbit coupling, the gap in r²SCAN+rVV10 of a compound of Pb, Bi or Po can be far wider than the real one, as it is in PbTe and Bi₂Te₃.", "With spin–orbit coupling a gap in r²SCAN+rVV10 is usually too narrow, so it needn't be nearer the real one than the gap without.", "r²SCAN+rVV10 can choose the wrong magnetic order, or give one to a crystal that really has none."], "caution": "Some of these results are doubtful; see the notes after them.", "structure": {"cell": {"a": 8.06, "b": 15.543, "c": 7.279}, "sites": [["Cs", "8j", 0.1717, 0.3557, 0], ["Mn", "4a", 0, 0, 0.25], ["Po", "8j", 0.1848, 0.1025, 0]], "relaxed_in": "r²SCAN+rVV10", "starting_structure": "a guess, made by putting other elements into another crystal's structure, with its cell estimated from like compounds, by learned potentials and a fit to DFT's volumes"}, "values": {"filled_shells": {"Cs 5p": {"electrons_per_atom": 6.0, "centre_eV": -8.74, "lower_mark_eV": -8.9, "upper_mark_eV": -8.6}, "Mn 3d": {"electrons_per_atom": 5.4, "centre_eV": -2.75, "lower_mark_eV": -3.2, "upper_mark_eV": -0.8}, "Po 6p": {"electrons_per_atom": 5.1, "centre_eV": -1.2, "lower_mark_eV": -2.9, "upper_mark_eV": -0.2}}, "shares_within_0.3_eV_of_the_valence_band_top_percent": {"Po 6p": 81, "Mn 3d": 13, "the rest": 6}, "shares_within_0.3_eV_of_the_conduction_band_bottom_percent": {"Mn 3d": 15, "Po 6p": 3, "the rest": 82}, "shares_of_the_highest_filled_state_percent": {"Po 6p": 84, "Mn 3d": 10, "the rest": 6}, "shares_of_the_lowest_empty_state_percent": {"Mn 3d": 3, "Po 6p": 1, "the rest": 95}}, "ground_state": {"method": "r²SCAN+rVV10", "program": "our DFT code", "energy_above_hull_meV_per_atom": 0, "magnetic_order": "antiferromagnetic"}, "notes_on_the_results": {"notes": ["The highest energy at which Cs 5p holds most of the states is −8.58 eV, and the next band begins 5.10 eV above that.", "The rest of the states lies in shells that aren't named, such as most elements' outer s, or in no orbital, as between the atoms. At the conduction-band bottom it is so large that the named shells are a poor description. Most metals' empty p shells aren't projected on, so their neighbours' counts and shares take in part of that weight."]}, "run_times": {"this_property": ["Our DFT code, r²SCAN+rVV10 single point with density of states (10 atoms, 4×4×4 k-mesh, 9×9×9 k-mesh for the density of states, spin-polarised): 3.3 min on 16 vCPUs (Intel Xeon)."]}}